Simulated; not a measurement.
{"formula": "SrCuScS3", "space_group": "Cmcm", "property": "point defect", "of": {"defect": "Mg on Sc's site"}, "method": {"name": "r²SCAN supercell at one k-point, searched from several starting structures in PBEsol, corrected for its size, and set against HSE06's band edges", "program": "VASP 6.6.1, with our DFT code for the band edges and the permittivity, and pydefect 0.10.1 for the correction", "known_error": "Twenty-four acceptors' levels were 0.26 eV from measured ones on average, and mostly too deep; formation energies were 0.5 eV off for Schottky and Frenkel pairs, nearly all in halides, and a like calculation of neutral oxygen vacancies was 0.8 eV off."}, "notes": ["Charges from +1 to −1 were calculated, in a supercell of 60 atoms whose images lie 9.7 Å apart. There, at one mean-value k-point, away from Γ, VASP relaxed eight defect structures with PBEsol, and then, with r²SCAN, the best at each charge that the defect held. A relaxation stops, often at its first step in the second functional, once it is predicted to gain under 4 meV more in the first or 8 meV in the second, and that gain is counted. One that runs out of steps may have up to 50 meV left. The size correction (after Kumagai and Oba) uses a static permittivity of 13 to 21 by axis.", "Only the nearest neighbours are listed, so longer bonds may be left out.", "The remaining notes are on the crystal's structure and ground state.", "r²SCAN puts Cu's and Ag's filled d levels too high, so such a compound's gap is typically 0.6 to 1.1 eV too narrow, and can close."], "structure": {"cell": {"a": 3.827, "b": 12.906, "c": 9.744}, "sites": [["Sr", "4c", 0, 0.2522, 0.25], ["Cu", "4c", 0, 0.5292, 0.25], ["Sc", "4a", 0, 0, 0], ["S", "4c", 0, 0.9275, 0.25], ["S", "8f", 0, 0.3679, 0.5587]], "relaxed_in": "r²SCAN", "starting_structure": "a calculated one, made by putting other elements into a structure from the Materials Project or the Crystallography Open Database and relaxing it with the learned potential PET-OMat"}, "values": {"host_band_gap_eV": 1.89, "stable_charges": [0, -1], "transition_levels": [{"charges": "0/-1", "above_valence_band_eV": 0.03, "below_conduction_band_eV": 1.86, "kind": "shallow acceptor"}], "formation_energy_with_fermi_level_at_valence_band_top_eV": {"0": 0.92, "-1": 0.95}, "formation_energy_with_fermi_level_in_mid_gap_eV": 0.0, "growth_for_these_energies": {"favours_the_defect": "most", "chemical_potentials_from_elements_at_0_K_eV": {"Mg": -3.35, "Sc": -5.68}, "in_equilibrium_with": ["solid SrS from the Materials Project", "solid CuS from the Materials Project", "solid MgS from the Materials Project"]}}, "ground_state": {"method": "r²SCAN", "program": "our DFT code", "energy_above_hull_meV_per_atom": 0, "magnetic_order": "none"}, "notes_on_the_results": {"notes": ["Aligned by the mean electrostatic potential, HSE06's valence-band top lies 0.56 eV below r²SCAN's, and its conduction-band bottom 0.16 eV above r²SCAN's, whose gap is 1.17 eV with the supercell's settings. Unless it is said below, a deep level stays put while those edges move, so its depth changes by that edge's shift.", "The level (0/−1) is shallow: no deeper state of its hole was found by a search that began in PBEsol, and a hydrogen-like model with a calculated band mass of 0.68 free-electron masses binds it by roughly 0.031 eV.", "At a charge of −1, it has 6 S at 2.59 to 2.65 Å and 4 Cu at 3.15 Å, where Sc had 6 S at 2.62 Å and 4 Cu at 3.12 Å.", "With the Fermi level less than 0.94 eV below the conduction-band bottom its energy is below zero, so it would form until it had pushed the Fermi level back."]}, "run_times": {"this_property": ["Our DFT code, r²SCAN single point (12 atoms, 48 k-points): 9 s on 4 vCPUs (Intel Xeon).", "Our DFT code, HSE06 single point with band energies (12 atoms, 96 k-points, bands at 1 k-point): 73 s on 16 vCPUs (AMD EPYC).", "Our DFT code, r²SCAN single point with band energies (12 atoms, 96 k-points, bands at 4 k-points): 16 s on 4 vCPUs (Intel Xeon).", "Our DFT code, r²SCAN DFPT Γ-point phonons, permittivity and Born charges with their ground state (12 atoms, 96 k-points, further k-points of its own for the field's response): 53 s on 16 vCPUs (AMD EPYC).", "pydefect, finite-size charge corrections, 8 runs: 2 to 3 s each on 4 vCPUs, summing to 21 s.", "Its runs, timed or not, include those on the perfect crystal, and any on an element, but not those behind its hull of competing phases."]}}